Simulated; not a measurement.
{"formula": "Li3MnV(PO4)2F2", "space_group": "P-1", "property": "magnetic ground state among collinear orders", "method": {"name": "r²SCAN+U (U = 1.7 eV on Mn and 1 eV on V)", "program": "dft", "known_error": "On oxides and halides with a U in our tests, it told rightly whether a magnet has a net moment or is an antiferromagnet in 158 of 184, missed measured ordered moments by 0.3 μB on average, and gave an order to 10 of 11 that really have none. Its competing phases and elements may have used any of our builds. Put on one zero, their energies agreed within 0.13 meV per atom in nine of ten, but about one magnetic run in fifty ended in another state."}, "notes": ["The moments are spins alone, and a site's is that within a sphere whose radius is about 0.4 of its atom's shortest bond.", "In our tests on oxides, the gap in r²SCAN with a U missed measured ones by 0.5 eV on average, and was about as often too wide as too narrow."], "caution": "Some of these results are doubtful; see the notes after them.", "values": {"magnetic_order": "antiferromagnetic", "kind_of_order_is_decided_in_this_method": true, "net_moment_μB_per_formula_unit": 0.0, "site_moments_μB": {"Mn": [4.21, -4.21], "V": [1.55, -1.55]}, "list_of_orders": [{"order": "the ground state's order (spins opposed in all of the Mn–V pairs at 3.66 Å, none of the Mn–Mn pairs at 5.20 Å and all at 5.34 Å)", "energy_meV_per_magnetic_atom": -4.6}, {"order": "spins opposed in all of the Mn–V pairs at 3.66 Å, all of the Mn–Mn pairs at 5.20 Å and none at 5.34 Å", "energy_meV_per_magnetic_atom": -3.1}, {"order": "spins opposed in none of the Mn–V pairs at 3.66 Å, all of the Mn–Mn pairs at 5.20 Å and all at 5.34 Å", "energy_meV_per_magnetic_atom": -1.4}, {"order": "Mn opposed to V (spins opposed in all of the Mn–V pairs at 3.66 Å, none of the Mn–Mn pairs at 5.20 Å and none at 5.34 Å)", "energy_meV_per_magnetic_atom": -0.7}, {"order": "parallel spins", "energy_meV_per_magnetic_atom": 0}]}, "structure": {"cell": {"a": 5.201, "b": 5.344, "c": 7.325, "alpha": 107.56, "beta": 107.47, "gamma": 96.55}, "sites": [["Li", "1a", 0, 0, 0], ["Li", "2i", 0.2467, 0.4088, 0.3534], ["Mn", "1d", 0.5, 0, 0], ["V", "1f", 0.5, 0, 0.5], ["P", "2i", 0.155, 0.3596, 0.739], ["O", "2i", 0.1422, 0.7607, 0.4254], ["O", "2i", 0.1546, 0.6571, 0.8357], ["O", "2i", 0.2169, 0.2167, 0.8919], ["O", "2i", 0.3641, 0.3324, 0.6218], ["F", "2i", 0.3434, 0.085, 0.2439]], "relaxed_in": "r²SCAN+U (U = 1.7 eV on Mn and 1 eV on V)", "starting_structure": "a calculated one from the Alexandria database"}, "ground_state": {"method": "r²SCAN+U", "program": "dft", "energy_above_hull_meV_per_atom": 36}, "notes_on_the_results": {"notes": ["By their coarse meshes of k-points, the list's energies can be several meV off.", "Spins are opposed in all of the Mn–V pairs at 3.66 Å and in none of the Mn–Mn pairs at 5.20 Å. The spins form alternating (0 1 −2) layers, 3.3 Å apart.", "This is the lowest state found from 12 collinear starts. The list's distances and energies, per Mn or V atom, are from rougher runs with fewer k-points, on the structure relaxed from parallel spins. With the full k-points, and relaxed only where that promised a gain, this state lies 4.6 meV per Mn or V atom below parallel spins. Relaxing this order promised next to no gain, so its structure is the one to which the parallel start relaxed. The list leaves out further states, from −1.1 up.", "The electrons with a U may settle in several states, and this is the lowest that a search found in this cell."]}}